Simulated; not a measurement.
{"formula": "Tl4TeBr2", "space_group": "I-42d", "property": "Bader charges", "method": {"name": "r²SCAN+rVV10, with Bader's analysis of the density", "program": "our DFT code", "known_error": "In our tests on over 100 crystals, our DFT code's and VASP's mean charges of an element differed by 0.01 e in the median, and by about 0.3 e at most, in perchlorates, where our DFT code's match a calculation with all the electrons."}, "notes": ["A Bader charge is not an oxidation state: in a salt it's usually smaller, and in an alloy it also counts how the atoms share the space.", "Our own script averages the atoms' charges, and gives any maximum of the density on a bond between two like atoms of a non-metal or metalloid to those atoms.", "The values leave out spin–orbit coupling.", "The remaining notes are on the crystal's structure and ground state.", "Without spin–orbit coupling, the gap in r²SCAN+rVV10 of a halide of Tl or Pb is typically about 10% too narrow.", "With spin–orbit coupling a gap in r²SCAN+rVV10 is usually too narrow, so it needn't be nearer the real one than the gap without."], "values": {"mean_charges_e": {"Tl": 0.54, "Te": -0.81, "Br": -0.67}, "mean_basin_volumes_Å3": {"Tl": 31.2, "Te": 42.2, "Br": 34.7}}, "structure": {"cell": {"a": 9.708, "c": 10.026}, "sites": [["Tl", "16e", 0.0736, 0.1732, 0.2999], ["Te", "4a", 0, 0, 0], ["Br", "8d", 0.3581, 0.25, 0.125]], "relaxed_in": "r²SCAN+rVV10", "starting_structure": "a calculated one from the Alexandria database"}, "ground_state": {"method": "r²SCAN+rVV10", "program": "our DFT code", "energy_above_hull_meV_per_atom": 27, "magnetic_order": "none"}, "run_times": {"this_property": ["Our DFT code, r²SCAN+rVV10 single point with Bader charges (14 atoms, 5×5×5 k-mesh): 59 s on 4 vCPUs (Intel Xeon)."]}}